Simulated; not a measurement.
{"material": "amorphous Nb₃₄Te₆₆ oxide", "family": "optical oxide films and glasses", "design": {"base": "Te", "second": "Nb", "second_percent": 34, "third": null, "third_percent": 0, "fourth": null, "fourth_percent": 0}, "nominal_atomic_percent": {"Nb": 10.73, "O": 68.45, "Te": 20.82}, "method": "The learned potential PET-MAD-S 1.6 cooled 6 melts of about 99 atoms (starting temperature 3100 to 3800 K) at 67 to 83 K/ps, with its pressure corrected to DFT's, to 45% of their starting temperature, and then to 300 K in a few ps. r²SCAN+rVV10 then relaxed each glass's atoms and volume at 0 K. Springs kept the hot anions from pairing. So fast a quench leaves more disorder than a real glass has, and the composition may really crystallise or unmix. VASP then calculated the cells in r²SCAN+rVV10 at one k-point, without spin. A cell counts as relaxed if no force is over 0.15 eV/Å. A learned potential proposes how the ions follow a strain or a field, and directions in which it slides are pinned. That can leave one cell's modulus a fifth too high. The moduli are Voigt's averages, an upper bound. Neighbours are counted within 1.32 times the cation's usual distance to its three nearest anions, and their means are over the cations. The mean bond length averages each kind of bond's median. The formation energy is from the elements' crystals and molecules, whose runs had their own cutoff and k-meshes, with no correction. The electrons' responses are plain r²SCAN's. The spectrum is of independent electrons on a finer mesh, with the empty bands raised by HSE06's shift. Tauc's line is fitted where α is 30,000 to 200,000 per cm, and no gap is given where it ends well below the cells' lowest transitions. The index is at 633 nm, from ε∞ in a finite field, with that spectrum's dispersion.", "check_against_measurements": {"summary": "Against measurements on dense films and bulk glasses of oxides and oxynitrides, this method's mean error, and its root-mean-square error in a change, were: density 1% low and 5% (45 cases); Young's modulus 18% low and 21% (29 cases); index 1% high and 3% (34 cases); dielectric constant κ 3% low and 37% (76 cases); Tauc gap 13% low and 23% (31 cases, and 1 with no value). Over amorphous materials of all sorts, they were 1% high and 2% for 50 bond lengths, and 1% high and 13% for 53 coordination numbers. No formation energy or thermal conductivity was compared.", "properties": {"density": {"bar": "met", "least_change_taken_as_resolved": "12%"}, "Young's modulus": {"bar": "missed, with an error in a change of 21% (23% among films), against a bar of 11% and 64% for predicting no change", "least_change_taken_as_resolved": "26%"}, "refractive index": {"bar": "missed, with an error in a change of 4.1% among films, against a bar of 3.5% and 19% for predicting no change", "least_change_taken_as_resolved": "7%"}, "dielectric constant κ": {"bar": "missed, with an error in a change of 37% (45% among films), against a bar of 15% and 90% for predicting no change", "least_change_taken_as_resolved": "57%"}, "Tauc gap": {"bar": "missed, with an error in a change of 23%, against a bar of 9% and 39% for predicting no change", "least_change_taken_as_resolved": "26%"}, "mean bond length": {"bar": "missed, with an error in a change of 2.7% among films, against a bar of 2% and 22% for predicting no change", "least_change_taken_as_resolved": "4%"}, "mean coordination number": {"bar": "missed, with an error in a change of 13% (15% among films), against a bar of 10% and 69% for predicting no change", "least_change_taken_as_resolved": "17%"}}}, "density_g_per_cm3": {"mean": 5.174, "standard_error": 0.057, "cells": 6}, "youngs_modulus_gpa": {"mean": 55.396, "standard_error": 2.092, "cells": 6}, "refractive_index": {"mean": 2.188, "standard_error": 0.017, "cells": 4}, "static_dielectric_constant": {"mean": 24.972, "standard_error": 0.366, "cells": 4}, "tauc_gap_ev": {"mean": 3.561, "standard_error": 0.074, "cells": 4}, "mean_coordination": {"mean": 4.601, "standard_error": 0.035, "cells": 6}, "mean_bond_length_angstrom": {"mean": 1.967, "standard_error": 0.002, "cells": 6}, "formation_energy_ev_per_atom": {"mean": -1.748, "standard_error": 0.02, "cells": 6}, "reuss_lower_bound_on_youngs_modulus_gpa": 51.483, "neighbours": {"Nb": {"O": {"number": 5.766, "median_distance_angstrom": 1.99}}, "O": {"Nb": {"number": 0.904, "median_distance_angstrom": 1.99}, "Te": {"number": 1.216, "median_distance_angstrom": 1.95}}, "Te": {"O": {"number": 4.0, "median_distance_angstrom": 1.95}}}, "spectrum": {"note": "Near and below the gap it includes the defect states that so fast a quench leaves.", "photon_energy_ev": [2.6, 3.1, 3.6, 4.1, 4.6, 5.1, 5.6, 6.1, 6.6], "epsilon_2": [0.0, 0.0, 0.044, 0.751, 2.22, 3.663, 5.002, 5.579, 5.742]}, "notes_on_the_results": {"remarks": ["HSE06's highest filled and lowest empty levels at Γ, which may be a defect's, lie 3.68, 3.53, 3.64, 3.63 eV apart in the cells. It puts the six levels on each side of the gap 0.91 eV further apart, on average, than r²SCAN does.", "Tauc's line is fitted to the cells' mean r²SCAN spectrum of independent electrons, raised by that much, where α is 30,000 to 200,000 cm⁻¹. α first reaches 10,000 cm⁻¹ at 3.75 eV and 100,000 cm⁻¹ at 4.30 eV.", "The cells' own indices are 2.214, 2.150, 2.169, 2.218, and those cells' mean density is 5.145 g/cm³."]}, "run_times": ["melt and quench on the learned potential PET-MAD-S 1.6 (with VASP's single points, to correct its pressure), 6 runs (98 to 102 atoms): 7,329 to 10,074 s each on 4 vCPUs (AMD EPYC).", "r²SCAN+rVV10 relaxation in VASP, 6 runs (98 to 102 atoms): 715 to 2,397 s each on 16 vCPUs (AMD EPYC, Intel Xeon).", "r²SCAN response to a field in VASP, 4 runs (98 to 102 atoms): 2,043 to 2,975 s each on 16 vCPUs (AMD EPYC, Intel Xeon).", "r²SCAN+rVV10 force constants in VASP, 4 runs (98 to 102 atoms): 529 to 954 s each on 16 vCPUs (AMD EPYC, Intel Xeon).", "r²SCAN+rVV10 elastic constants in VASP, 6 runs (98 to 102 atoms): 858 to 1,390 s each on 16 vCPUs (AMD EPYC, Intel Xeon).", "HSE06 levels in VASP, 4 runs (98 to 102 atoms): 214 to 355 s each on 16 vCPUs (AMD EPYC, Intel Xeon).", "r²SCAN optical spectrum in VASP, 4 runs (98 to 102 atoms): 550 to 1,956 s each on 16 vCPUs (AMD EPYC, Intel Xeon)."]}